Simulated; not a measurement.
{"material": "Y₃Ge₅ on diamond(111)", "family": "contacts to diamond", "design": {"semiconductor": "diamond", "face": "(111)", "contact": "Y3Ge5", "termination": null}, "name": "Y₃Ge₅ on diamond(111)", "semiconductor": "diamond", "semiconductor_face": "(111)", "contact": "Y3Ge5", "contact_structure": "AlB₂ type with ordered vacancies", "contact_space_group": "P-62m", "spin": "none, so any magnetic order is left out", "terminating_element": null, "segregated_element": null, "method": "Periodic cells of alternating semiconductor and contact, each with two interfaces and its own orientation of the contact, which takes the strain. The learned potential PET-MAD chose each cell's endings and arrangement. Our DFT code then relaxed all but the semiconductor's middle in r²SCAN (PAW, 480 eV). A barrier joins r²SCAN's Fermi level to the bulk's HSE06 band edges through the electrostatic potential in that middle, with spin–orbit coupling in the valence edge. It and the interface energy are means of the cell's two interfaces. The interface energy is against the bulk semiconductor and the strained contact, whose strain energy is the learned potential's, at the chemical potentials given, which are in the middle of any range that is left free, and against the pure element for any added atoms. That with no reservoir has each cell at the potentials that favour it least, of those that the two crystals allow. A relaxation has settled once its forces are under 0.12 eV/Å and the next step promises under 0.03 eV, or once they are under 0.35 eV/Å and two steps have gained under 0.03 eV.", "check_against_measurements": {"summary": "This method failed its comparison with measurements on such contacts. Against published hole barriers of 38 contacts on bare or terminated diamond, it was 0.62 eV off (root mean square), and 0.31 eV too high on average. The difference between two contacts or terminations was 0.66 eV off, which ties with the 0.67 eV of predicting none. Compounds and interface energies are unchecked. That comparison came before terminated faces were made to keep their order, and a rerun of most of those cases was no better. The calculated gap is 5.30 eV, against a measured 5.47 (as quoted by Baumann and Nemanich, Journal of Applied Physics 83, 2072, 1998). So these values are this method's, and aren't known to be a real contact's.", "properties": {}}, "notes": ["with one cell, the barrier is that of the arrangement found, and another search could give a different one", "every interface is clean and at 0 K; the search lets the outer 3 to 4 Å of each crystal mix, which for a reactive metal can take up most or all of the contact, as that may be only 11 Å thick", "the search is short and can miss the lowest arrangement, and the barriers have no image lowering or band bending", "the k-mesh is shifted to leave out the zone's centre, so states at a band's very edge aren't sampled; a negative barrier means that the Fermi level lies in the band, and its size is rough", "VASP supplied the band edges' small steps from the k-mesh to the true extrema, and the spin–orbit shift"], "electron_barrier_eV": 4.11, "hole_barrier_eV": 1.19, "hse06_band_gap_eV": 5.3, "interface_energy_J_per_m2": 2.76, "interface_energy_with_no_reservoir_J_per_m2": 3.4, "values_are": "means over the cells", "cells_without_a_result": 0, "barrier_standard_error_eV": 0.14, "barrier_standard_error_is": "from the 0.14 eV by which such a contact's cells usually scatter", "chemical_potentials_against_the_elements_eV": {"C": 0.0, "Y": -1.02, "Ge": -0.61}, "cells": [{"contact_face": "(0001)", "contact_strains_percent": [-3.4, -3.4], "area_angstrom2": 38.4, "formula": "C140Ge15Y12", "electron_barrier_eV": 4.11, "hole_barrier_eV": 1.19, "interface_energy_J_per_m2": 2.76, "rough_electron_barriers_at_the_semiconductors_upper_and_lower_faces_from_the_field_in_its_middle_eV": [4.05, 4.16], "k_mesh": [6, 6, 1], "largest_force_eV_per_angstrom": 0.329, "relaxation_settled": true, "thickest_mixed_layer_angstrom": 0.0, "contact_atoms": 27, "contact_atoms_over_3.6_angstrom_from_the_semiconductors": 21, "structure_from_the_learned_potential": {"lattice_angstrom": [[-1.259, 6.541, 0.0], [-5.035, -4.361, 0.0], [-0.028, -1.403, 35.786]], "species": ["Ge", "Ge", "Ge", "Ge", "Ge", "Y", "Y", "Y", "C", "C", "C", "C", "C", "C", "C", "C", "C", "C", "C", "C", "C", "C", "C", "C", "C", "C", "C", "C", "C", "C", "C", "C", "C", "C", "C", "C", "C", "C", "C", "C", "C", "C", "C", "C", "C", "C", "C", "C", "C", "C", "C", "C", "C", "C", "C", "C", "C", "C", "C", "C", "C", "C", "C", "C", "C", "C", "C", "C", "C", "C", "C", "C", "C", "C", "C", "C", "C", "C", "C", "C", "C", "C", "C", "C", "C", "C", "C", "C", "C", "C", "C", "C", "C", "C", "C", "C", "C", "C", "C", "C", "C", "C", "C", "C", "C", "C", "C", "C", "C", "C", "C", "C", "C", "C", "C", "C", "C", "C", "C", "C", "C", "C", "C", "C", "C", "C", "C", "C", "C", "C", "C", "C", "C", "C", "C", "C", "C", "C", "C", "C", "C", "C", "C", "C", "C", "C", "C", "C", "Y", "Y", "Y", "Ge", "Ge", "Ge", "Ge", "Ge", "Y", "Y", "Y", "Ge", "Ge", "Ge", "Ge", "Ge", "Y", "Y", "Y"], "cartesian_positions_angstrom": [[-2.492, -1.514, -12.681], [-1.241, 2.122, -12.625], [-4.682, -0.243, -12.596], [-1.553, 6.299, -12.59], [-3.762, 2.494, -12.585], [-4.247, -2.762, -10.448], [-1.768, 4.171, -10.447], [-2.726, 0.625, -10.434], [-2.512, -1.457, -8.539], [-5.036, -1.439, -8.498], [-1.232, 0.725, -8.497], [-2.523, 2.891, -8.494], [-3.788, 0.731, -8.429], [-1.24, 5.1, -8.432], [-5.024, 2.886, -8.424], [-3.775, 3.626, -8.01], [-1.246, -0.73, -8.015], [-3.771, -0.724, -8.013], [-2.506, 1.456, -7.995], [-5.032, -2.908, -7.996], [-1.25, 3.628, -7.997], [-5.03, 1.451, -7.974], [-3.774, 3.639, -6.413], [-1.269, -0.725, -6.414], [-1.264, 3.629, -6.41], [-5.034, -2.901, -6.408], [-2.516, 1.454, -6.406], [-3.777, -0.732, -6.414], [-5.039, 1.452, -6.398], [-2.521, -0.001, -5.914], [-3.773, -2.177, -5.911], [-3.78, 2.181, -5.909], [-5.036, -0.002, -5.91], [-1.258, 2.177, -5.902], [-0.004, -0.002, -5.914], [-2.521, 4.363, -5.912], [-5.035, 0.002, -4.367], [-1.259, 2.182, -4.355], [-2.521, 0.003, -4.366], [-3.778, 2.184, -4.364], [-2.511, 4.364, -4.369], [-3.779, -2.181, -4.366], [-0.005, 0.004, -4.37], [-5.035, -1.448, -3.849], [-1.258, 5.092, -3.853], [-3.777, 0.73, -3.852], [-5.038, 2.909, -3.856], [-1.261, 0.726, -3.85], [-2.521, 2.913, -3.851], [-2.514, -1.456, -3.859], [-5.036, -1.454, -2.313], [-1.259, 5.088, -2.313], [-3.777, 0.727, -2.313], [-5.036, 2.907, -2.313], [-1.259, 0.727, -2.313], [-2.518, 2.907, -2.313], [-2.518, -1.454, -2.313], [-3.777, -0.727, -1.799], [-5.036, 1.454, -1.799], [-2.518, 1.454, -1.799], [-3.777, 3.634, -1.799], [-5.036, -2.907, -1.799], [-1.259, 3.634, -1.799], [-1.259, -0.727, -1.799], [-3.777, -0.727, -0.257], [-5.036, 1.454, -0.257], [-2.518, 1.454, -0.257], [-3.777, 3.634, -0.257], [-5.036, -2.907, -0.257], [-1.259, 3.634, -0.257], [-1.259, -0.727, -0.257], [-2.518, 0.0, 0.257], [-3.777, 2.18, 0.257], [-1.259, 2.18, 0.257], [-2.518, 4.361, 0.257], [-3.777, -2.18, 0.257], [-5.036, 0.0, 0.257], [-1.259, 6.541, 0.257], [-2.518, 0.0, 1.799], [-3.777, 2.18, 1.799], [-1.259, 2.18, 1.799], [-2.518, 4.361, 1.799], [-3.777, -2.18, 1.799], [-5.036, 0.0, 1.799], [-1.259, 6.541, 1.799], [-1.259, 0.727, 2.313], [-2.518, 2.907, 2.313], [-5.036, -1.454, 2.313], [-1.259, 5.088, 2.313], [-2.518, -1.454, 2.313], [-3.777, 0.727, 2.313], [-5.036, 2.907, 2.313], [-1.253, 0.725, 3.852], [-2.519, 2.91, 3.851], [-5.037, -1.456, 3.852], [-1.254, 5.088, 3.852], [-2.515, -1.448, 3.853], [-3.775, 0.73, 3.851], [-5.033, 2.909, 3.855], [-1.253, -0.728, 4.372], [-5.033, -2.908, 4.37], [-5.033, 1.454, 4.365], [-3.775, 3.641, 4.367], [-3.778, -0.724, 4.362], [-1.26, 3.635, 4.368], [-2.513, 1.453, 4.362], [-5.037, 1.461, 5.905], [-3.779, 3.629, 5.904], [-1.259, 3.633, 5.906], [-5.035, -2.904, 5.908], [-3.78, -0.724, 5.902], [-1.263, -0.73, 5.912], [-2.521, 1.449, 5.905], [-3.772, -2.178, 6.42], [-0.003, 0.003, 6.424], [-3.776, 2.179, 6.426], [-2.521, -0.004, 6.419], [-1.265, 2.18, 6.42], [-2.52, 4.354, 6.416], [-5.039, 0.003, 6.419], [-3.779, 2.179, 7.972], [-0.004, 0.002, 7.969], [-3.785, -2.182, 7.968], [-1.262, 2.18, 7.963], [-2.514, -0.001, 7.963], [-2.518, 4.363, 7.965], [-5.038, -0.003, 7.962], [-1.26, 5.092, 8.464], [-5.044, -1.457, 8.466], [-3.774, 0.725, 8.465], [-2.522, 2.904, 8.468], [-1.26, 0.732, 8.473], [-2.519, -1.459, 8.478], [-5.037, 2.911, 8.48], [-5.047, -1.453, 10.046], [-1.26, 5.09, 10.046], [-3.787, 0.717, 10.048], [-1.272, 0.725, 10.056], [-2.529, 2.903, 10.063], [-5.04, 2.905, 10.073], [-2.524, -1.454, 10.072], [-1.26, 3.649, 10.485], [-3.805, -0.731, 10.496], [-5.032, 1.431, 10.496], [-5.06, -2.899, 10.551], [-2.534, 1.431, 10.553], [-1.245, -0.722, 10.556], [-3.782, 3.634, 10.583], [-1.798, 2.758, 12.517], [-2.753, -0.762, 12.523], [-5.525, 2.356, 12.524], [-1.585, 4.888, 14.656], [-4.708, -1.642, 14.659], [-3.786, 1.098, 14.657], [-1.261, 0.724, 14.727], [-3.78, 3.626, 14.738], [-1.78, 2.819, 16.812], [-2.817, -0.774, 16.811], [-5.486, 2.301, 16.812], [-4.718, -1.654, 18.928], [-3.773, 1.094, 18.93], [-1.589, 4.903, 18.931], [-3.78, 3.627, 18.929], [-1.262, 0.722, 18.928], [-1.78, 2.814, 21.049], [-2.815, -0.772, 21.05], [-5.49, 2.304, 21.051]]}, "structure_relaxed_in_r2scan": {"lattice_angstrom": [[-1.259, 6.541, 0.0], [-5.035, -4.361, 0.0], [0.008, -1.429, 35.879]], "species": ["Ge", "Ge", "Ge", "Ge", "Ge", "Y", "Y", "Y", "C", "C", "C", "C", "C", "C", "C", "C", "C", "C", "C", "C", "C", "C", "C", "C", "C", "C", "C", "C", "C", "C", "C", "C", "C", "C", "C", "C", "C", "C", "C", "C", "C", "C", "C", "C", "C", "C", "C", "C", "C", "C", "C", "C", "C", "C", "C", "C", "C", "C", "C", "C", "C", "C", "C", "C", "C", "C", "C", "C", "C", "C", "C", "C", "C", "C", "C", "C", "C", "C", "C", "C", "C", "C", "C", "C", "C", "C", "C", "C", "C", "C", "C", "C", "C", "C", "C", "C", "C", "C", "C", "C", "C", "C", "C", "C", "C", "C", "C", "C", "C", "C", "C", "C", "C", "C", "C", "C", "C", "C", "C", "C", "C", "C", "C", "C", "C", "C", "C", "C", "C", "C", "C", "C", "C", "C", "C", "C", "C", "C", "C", "C", "C", "C", "C", "C", "C", "C", "C", "C", "Y", "Y", "Y", "Ge", "Ge", "Ge", "Ge", "Ge", "Y", "Y", "Y", "Ge", "Ge", "Ge", "Ge", "Ge", "Y", "Y", "Y"], "cartesian_positions_angstrom": [[-2.544, -1.467, -12.714], [-1.28, 2.154, -12.651], [-4.719, -0.235, -12.628], [-1.584, 6.299, -12.628], [-3.763, 2.566, -12.631], [-4.32, -2.725, -10.448], [-1.833, 4.154, -10.44], [-2.724, 0.68, -10.44], [-2.531, -1.456, -8.527], [-5.063, -1.449, -8.476], [-1.255, 0.727, -8.477], [-2.533, 2.881, -8.474], [-3.81, 0.722, -8.412], [-1.261, 5.106, -8.415], [-5.027, 2.887, -8.416], [-3.779, 3.626, -8.012], [-1.268, -0.725, -8.014], [-3.8, -0.732, -8.022], [-2.528, 1.446, -8.006], [-5.046, -2.915, -8.013], [-1.272, 3.629, -8.013], [-5.047, 1.45, -7.981], [-3.777, 3.637, -6.421], [-1.277, -0.728, -6.42], [-1.273, 3.638, -6.417], [-5.037, -2.905, -6.415], [-2.532, 1.447, -6.412], [-3.786, -0.734, -6.422], [-5.049, 1.453, -6.402], [-2.531, -0.005, -5.92], [-3.779, -2.182, -5.921], [-3.789, 2.182, -5.914], [-5.044, -0.003, -5.917], [-1.269, 2.178, -5.934], [-0.016, -0.001, -5.915], [-2.528, 4.362, -5.916], [-5.039, -0.001, -4.365], [-1.263, 2.181, -4.371], [-2.522, -0.002, -4.367], [-3.782, 2.181, -4.365], [-2.522, 4.363, -4.365], [-3.778, -2.179, -4.368], [-0.006, 0.002, -4.365], [-5.039, -1.455, -3.858], [-1.263, 5.087, -3.856], [-3.779, 0.726, -3.856], [-5.041, 2.911, -3.856], [-1.265, 0.728, -3.857], [-2.523, 2.908, -3.856], [-2.522, -1.453, -3.855], [-5.036, -1.454, -2.313], [-1.259, 5.088, -2.313], [-3.777, 0.727, -2.313], [-5.036, 2.907, -2.313], [-1.259, 0.727, -2.313], [-2.518, 2.907, -2.313], [-2.518, -1.454, -2.313], [-3.777, -0.727, -1.799], [-5.036, 1.454, -1.799], [-2.518, 1.454, -1.799], [-3.777, 3.634, -1.799], [-5.036, -2.907, -1.799], [-1.259, 3.634, -1.799], [-1.259, -0.727, -1.799], [-3.777, -0.727, -0.257], [-5.036, 1.454, -0.257], [-2.518, 1.454, -0.257], [-3.777, 3.634, -0.257], [-5.036, -2.907, -0.257], [-1.259, 3.634, -0.257], [-1.259, -0.727, -0.257], [-2.518, 0.0, 0.257], [-3.777, 2.18, 0.257], [-1.259, 2.18, 0.257], [-2.518, 4.361, 0.257], [-3.777, -2.18, 0.257], [-5.036, 0.0, 0.257], [-1.259, 6.541, 0.257], [-2.518, 0.0, 1.799], [-3.777, 2.18, 1.799], [-1.259, 2.18, 1.799], [-2.518, 4.361, 1.799], [-3.777, -2.18, 1.799], [-5.036, 0.0, 1.799], [-1.259, 6.541, 1.799], [-1.259, 0.727, 2.313], [-2.518, 2.907, 2.313], [-5.036, -1.454, 2.313], [-1.259, 5.088, 2.313], [-2.518, -1.454, 2.313], [-3.777, 0.727, 2.313], [-5.036, 2.907, 2.313], [-1.255, 0.723, 3.855], [-2.522, 2.906, 3.856], [-5.035, -1.453, 3.855], [-1.26, 5.084, 3.855], [-2.515, -1.452, 3.854], [-3.78, 0.726, 3.854], [-5.034, 2.91, 3.853], [-1.256, -0.73, 4.369], [-5.034, -2.906, 4.369], [-5.038, 1.456, 4.366], [-3.778, 3.638, 4.37], [-3.775, -0.729, 4.366], [-1.262, 3.631, 4.368], [-2.517, 1.449, 4.36], [-5.033, 1.459, 5.911], [-3.779, 3.632, 5.914], [-1.255, 3.635, 5.913], [-5.035, -2.909, 5.913], [-3.782, -0.725, 5.91], [-1.262, -0.725, 5.914], [-2.512, 1.453, 5.905], [-3.777, -2.179, 6.419], [0.0, -0.001, 6.421], [-3.77, 2.179, 6.421], [-2.522, -0.001, 6.422], [-1.258, 2.18, 6.422], [-2.52, 4.359, 6.418], [-5.035, 0.006, 6.427], [-3.77, 2.182, 7.976], [0.0, 0.005, 7.972], [-3.78, -2.181, 7.976], [-1.26, 2.18, 7.974], [-2.511, 0.0, 7.971], [-2.514, 4.369, 7.977], [-5.032, 0.002, 7.976], [-1.256, 5.096, 8.462], [-5.038, -1.456, 8.464], [-3.766, 0.727, 8.459], [-2.516, 2.912, 8.479], [-1.257, 0.728, 8.466], [-2.516, -1.453, 8.471], [-5.034, 2.909, 8.476], [-5.041, -1.45, 10.058], [-1.258, 5.092, 10.062], [-3.774, 0.726, 10.044], [-1.258, 0.728, 10.05], [-2.524, 2.913, 10.069], [-5.028, 2.911, 10.068], [-2.518, -1.457, 10.066], [-1.251, 3.656, 10.467], [-3.8, -0.724, 10.462], [-5.021, 1.434, 10.463], [-5.051, -2.894, 10.524], [-2.52, 1.432, 10.524], [-1.242, -0.718, 10.524], [-3.777, 3.638, 10.58], [-1.832, 2.718, 12.493], [-2.729, -0.761, 12.496], [-5.571, 2.376, 12.488], [-1.591, 4.86, 14.669], [-4.715, -1.65, 14.686], [-3.751, 1.143, 14.683], [-1.271, 0.726, 14.7], [-3.801, 3.651, 14.755], [-1.802, 2.806, 16.842], [-2.79, -0.782, 16.844], [-5.509, 2.294, 16.838], [-4.717, -1.605, 18.962], [-3.756, 1.095, 18.961], [-1.692, 4.931, 18.961], [-3.836, 3.62, 18.963], [-1.277, 0.757, 18.967], [-1.796, 2.814, 21.087], [-2.798, -0.781, 21.087], [-5.509, 2.29, 21.089]]}}], "notes_on_the_results": {"notes": ["the search could add or remove atoms at the chemical potentials given, as if from a reservoir, and the interface energy includes what that gained; had the two crystals been their only source, with pure elements left over, the same cells would give 3.40 J/m², or less if those elements reacted in turn"]}, "run_times": ["structure search with the learned potential PET-MAD (167 atoms): 710 s on 16 vCPUs (Intel Xeon).", "r²SCAN relaxation in our DFT code (167 atoms): 225 s on 16 vCPUs (Intel Xeon).", "r²SCAN single point in our DFT code (167 atoms): 508 s on 16 vCPUs (Intel Xeon)."]}